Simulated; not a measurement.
{"formula": "Tl2AgCo3F12", "space_group": "R-3m", "property": "band gap", "method": {"name": "HSE06, without phonons or spin–orbit coupling, but for the values that name the coupling", "program": "dft", "known_error": "In our tests on 44 magnetic insulators of 3d metals, HSE06 missed the measured gap, mostly an edge of absorption, by 0.7 eV on average, and was usually too wide."}, "notes": ["The least direct gap is taken within one spin.", "Excitations within a partly filled d shell can absorb light far below this gap.", "That is with the moments along c, and is only an estimate, since a magnet's band edges may be other states in the two methods.", "Coordinates of k are in the reciprocal axes of the conventional cell.", "The remaining notes are on the crystal's structure and ground state.", "r²SCAN+U can choose the wrong magnetic order, or give one to a crystal that really has none."], "caution": "The crystal's structure or ground state is in some doubt; see the notes after the results.", "structure": {"cell": {"a": 7.444, "c": 16.618}, "sites": [["Tl", "6c", 0, 0, 0.3863], ["Ag", "3a", 0, 0, 0], ["Co", "9d", 0.5, 0, 0.5], ["F", "18h", 0.1279, 0.8721, 0.1561], ["F", "18h", 0.1531, 0.8469, 0.7233]], "relaxed_in": "r²SCAN+U (U = 2.3 eV on Co)", "starting_structure": "a calculated one from the Alexandria database"}, "values": {"band_gap_eV": 2.56, "gap_type": "between opposite spins", "valence_top_at": "zone-boundary point k = (0.5, 0, 0.5)", "conduction_bottom_at": "zone-boundary point k = (0, 0.5, 1)", "least_direct_gap_eV": 2.6, "least_direct_gap_at": "zone-boundary point k = (0, 0, 1.5)", "band_gap_with_spin_orbit_eV": 2.45, "sizes_of_the_largest_moments_within_atomic_spheres_μB": {"Co": 3.15, "F": 0.16}}, "ground_state": {"method": "r²SCAN+U", "program": "dft", "energy_above_hull_meV_per_atom": 61, "band_gap_eV": 1.16, "band_gap_with_spin_orbit_eV": 1.06, "magnetic_order": "ferrimagnetic", "kind_of_order_is_decided_in_this_method": false}, "notes_on_the_results": {"notes": ["The valence top is in the majority spin, and the conduction bottom in the other.", "The gap with spin–orbit coupling is HSE06's, less the 0.11 eV that the coupling takes from the gap in r²SCAN+U on this structure.", "The remaining notes are on the crystal's structure and ground state.", "The magnetic order is undecided, since the lowest states are too close to rank with confidence.", "The gap depends on the order: in r²SCAN+U and on the same k-points, another state, with opposed spins and no net moment, has a gap that is 0.11 eV wider.", "In its magnetic order, a distortion shifts atoms by up to 0.03 Å, which is averaged out in the structure that is given."]}, "run_times": {"this_property": ["HSE06 single point with band energies (18 atoms, 3×3×3 k-mesh, bands at 5 k-points, spin-polarised): 1.7 min on 16 vCPUs (AMD EPYC)."]}}